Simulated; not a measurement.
{"formula": "La3NiSn3", "space_group": "C2/m", "property": "Mössbauer parameters", "of": {"nucleus": "119Sn"}, "method": {"name": "r²SCAN", "program": "dft", "known_error": "In our tests its isomer shifts missed 27 measured ones by 0.12 mm/s on average, and its splittings were typically a quarter off, and too large for tin(II)."}, "notes": ["The parameters are for atoms at rest. Velocities are for the γ ray of 23.87 keV. The splitting has the sign of eQVzz, for the excited level's tabulated quadrupole moment Q of −132 mb (Stone, IAEA, INDC(NDS)-0833, 2021). A site's number counts its element's sites in the structure's order.", "The hyperfine field rests on the calculated magnetic order, leaves out its orbital and dipolar parts, and isn't given as a value. At Sb in Pd₂MnSb it was 15% too large (Phys. Rev. C 13, OSTI 7362589).", "The isomer shift is against CaSnO₃ or SnO₂, from the density at the nucleus by a straight line that is fitted to the measured shifts of 27 sites. How well it ranks similar crystals hasn't been tested.", "Spin–orbit coupling is left out, which can move the gradients at and beside Sn. In our tests it moved some heavy elements' by next to nothing, and Bi's in Bi₂Se₃ by over half.", "The gradients are those of the magnetic state, whose order, uneven filling of the orbitals or slight distortion can give a site a gradient or an asymmetry that the structure's symmetry forbids."], "caution": "The crystal's structure or ground state is in some doubt; see the notes after the results.", "values": {"sites": {"Sn1": {"isomer_shift_mm_per_s": 1.87, "quadrupole_splitting_mm_per_s": -1.63, "Vzz_1e21_V_per_m2": 19.4, "asymmetry": 0.31, "Vzz_axis": "along a", "contact_hyperfine_field_T": null}, "Sn2": {"isomer_shift_mm_per_s": 1.96, "quadrupole_splitting_mm_per_s": 1.4, "Vzz_1e21_V_per_m2": -16.2, "asymmetry": 0.54, "Vzz_axis": "along b", "contact_hyperfine_field_T": null}, "Sn3": {"isomer_shift_mm_per_s": 1.89, "quadrupole_splitting_mm_per_s": -1.52, "Vzz_1e21_V_per_m2": 18.3, "asymmetry": 0.07, "Vzz_axis": "at 65° to its shortest bond (to Ni)", "contact_hyperfine_field_T": null}}, "mean_isomer_shift_mm_per_s": 1.91}, "structure": {"cell": {"a": 11.706, "b": 4.635, "c": 15.551, "beta": 110.53}, "sites": [["La", "4i", 0.0256, 0, 0.3875], ["La", "4i", 0.0999, 0, 0.9201], ["La", "4i", 0.2488, 0, 0.2389], ["Ni", "4i", 0.2542, 0, 0.6085], ["Sn", "4i", 0.3383, 0, 0.4622], ["Sn", "4i", 0.3808, 0, 0.9219], ["Sn", "4i", 0.4551, 0, 0.7556]], "relaxed_in": "r²SCAN", "starting_structure": "a calculated one from the Alexandria database"}, "ground_state": {"method": "r²SCAN", "program": "dft", "energy_above_hull_meV_per_atom": 26, "magnetic_order": "ferromagnetic", "kind_of_order_is_decided_in_this_method": false}, "notes_on_the_results": {"notes": ["At Sn1 the calculation gives a contact hyperfine field of +0.2 T, counted as positive along the crystal's net spin moment.", "At Sn2 the calculation gives a contact hyperfine field of −8.9 T, counted as positive along the crystal's net spin moment.", "At Sn3 the calculation gives a contact hyperfine field of −1.7 T, counted as positive along the crystal's net spin moment.", "By Löwdin's projections, Sn1's valence shell holds 1.42 s and 3.00 p electrons, of which the p orbital along the axis of Vzz holds 0.87 electrons, and the two across it 1.07 each on average; Sn2's valence shell holds 1.36 s and 2.94 p electrons, of which the p orbital along the axis of Vzz holds 1.12 electrons, and the two across it 0.91 each on average; Sn3's valence shell holds 1.37 s and 3.06 p electrons, of which the p orbital along the axis of Vzz holds 0.86 electrons, and the two across it 1.10 each on average. These counts move charge from anions to cations, so they compare only between sites with like neighbours, and to about 0.03 electron. In our tests such counts followed large changes of a gradient, but not always those of about 10%. In a few test crystals an s electron was worth about +3.6 mm/s of shift, and a p electron −0.4.", "The remaining notes are on the crystal's structure and ground state.", "The magnetic order is undecided, since the lowest states are too close to rank with confidence. DFT often gives a metal weak moments that the real one lacks, so this one's may not be real."]}, "run_times": {"this_property": ["r²SCAN single point with electric field gradients, 2 runs (14 atoms, spin-polarised): 90 s (288 k-points) and 3.4 min (540 k-points) on 16 vCPUs (AMD EPYC).", "r²SCAN single point (14 atoms, 300 k-points, spin-polarised): 2.7 min on 16 vCPUs (AMD EPYC).", "Together these used 2.0 vCPU-hours."]}}